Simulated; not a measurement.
{"material": "amorphous Sb₃₁Ge₇S₅₀Se₁₂", "nominal_atomic_percent": {"Ge": 7.0, "S": 50.0, "Sb": 31.0, "Se": 12.0}, "how_its_cells_were_made": "A learned potential (a NEP) cooled 6 melts of about 100 atoms (starting temperature 1200 K) at 0.7 K/ps, under 0.3 GPa, and another, PET-MAD, annealed them. VASP, in r²SCAN+rVV10 without spin, then relaxed each glass's atoms and volume at 0 K. The melts were cooled under a load, which was chosen to bring six trial glasses near their measured densities. So fast a quench leaves more disorder than a real glass has, and the composition may really crystallise or unmix.", "cell": "Number 4 of 6. One cell's values scatter about the glass's.", "atoms_in_the_cell": {"Ge": 7, "S": 51, "Sb": 32, "Se": 12}, "structure": {"method": "A learned potential's quench, last relaxed in r²SCAN+rVV10 by our DFT code.", "cubic_cell_side_angstrom": 14.34, "positions_angstrom": {"Ge": [[2.95, 2.69, 3.81], [0.65, 0.78, 5.56], [13.93, 3.69, 4.14], [10.53, 4.39, 11.11], [4.26, 2.27, 0.4], [11.92, 0.76, 4.06], [3.11, 12.93, 6.09]], "S": [[12.22, 8.61, 6.09], [12.68, 5.48, 4.25], [12.89, 2.31, 2.74], [2.59, 3.61, 14.16], [6.75, 8.07, 4.7], [10.81, 14.15, 2.38], [7.23, 2.07, 6.55], [11.19, 11.56, 5.24], [9.03, 14.33, 13.2], [14.28, 2.81, 6.18], [0.3, 12.99, 1.25], [2.13, 5.81, 9.11], [1.52, 4.32, 3.18], [4.68, 14.24, 5.26], [11.96, 2.75, 11.5], [3.35, 0.28, 14.26], [11.18, 11.38, 8.84], [6.39, 5.99, 0.47], [12.01, 10.92, 1.9], [9.95, 3.07, 0.25], [5.69, 8.22, 12.63], [13.15, 8.1, 0.23], [13.32, 13.75, 5.13], [4.31, 6.01, 3.8], [0.56, 5.71, 12.5], [4.25, 11.43, 7.28], [2.42, 7.01, 0.99], [5.14, 4.81, 11.04], [7.75, 9.28, 1.23], [1.86, 0.76, 3.69], [1.69, 14.2, 7.29], [9.95, 0.72, 9.16], [4.79, 2.46, 2.58], [1.1, 9.57, 7.16], [8.7, 10.56, 12.48], [8.45, 4.02, 11.81], [2.08, 2.65, 10.6], [5.8, 10.86, 3.63], [13.42, 11.23, 12.41], [3.68, 3.14, 5.86], [10.63, 1.57, 5.65], [13.28, 14.27, 9.47], [7.87, 12.77, 9.82], [7.64, 6.9, 9.69], [4.91, 6.23, 7.19], [12.89, 5.75, 7.9], [2.02, 11.9, 4.42], [1.34, 11.91, 9.69], [10.28, 6.55, 1.22], [4.96, 11.71, 11.28], [9.47, 6.39, 6.04]], "Sb": [[12.3, 5.8, 14.21], [4.51, 12.39, 2.21], [0.43, 4.48, 10.36], [3.67, 3.86, 9.19], [12.41, 8.68, 2.57], [11.2, 13.28, 10.38], [6.34, 5.69, 5.14], [2.98, 5.54, 5.8], [7.53, 4.43, 9.57], [1.47, 11.69, 12.13], [12.84, 13.09, 13.9], [1.01, 0.91, 0.57], [1.58, 9.22, 0.41], [8.45, 1.6, 4.48], [10.96, 7.26, 7.87], [9.67, 12.18, 7.09], [5.33, 7.22, 10.4], [8.04, 1.41, 0.63], [12.04, 1.98, 9.06], [7.04, 10.59, 10.64], [6.08, 13.95, 11.08], [8.6, 12.15, 0.03], [9.75, 4.39, 2.28], [9.19, 8.6, 5.02], [7.91, 7.65, 13.7], [2.79, 10.16, 8.87], [13.94, 6.9, 5.96], [6.42, 14.12, 7.05], [2.93, 5.88, 13.2], [9.92, 11.96, 3.22], [2.47, 9.59, 5.11], [5.55, 8.81, 2.26]], "Se": [[0.74, 8.48, 3.49], [8.41, 9.88, 7.13], [7.81, 13.48, 4.34], [4.05, 10.46, 0.49], [6.22, 2.62, 13.5], [4.95, 0.77, 9.06], [1.91, 9.08, 12.14], [6.26, 13.18, 0.36], [11.36, 6.48, 11.88], [7.19, 4.93, 2.26], [10.1, 4.54, 8.77], [14.32, 0.49, 12.58]]}}, "density": {"method": "The volume that VASP's r²SCAN+rVV10 gave after the learned potential's quench.", "known_error": "It was about 4% under the measured density in 32 chalcogenide glasses and films.", "g_per_cm3": 3.93}, "thermal_conductivity": {"method": "Calculated by the harmonic theory of Allen and Feldman, in r²SCAN+rVV10 without spin, by our plane-wave PAW DFT code. That relaxed the cell's atoms again at its volume, to 0.003 eV/Å, and found its force constants by perturbation theory, at 300 eV and Γ. They were interpolated to 4×4×4 wavevectors, with the long-ranged forces of the Born charges. A mode's diffusivity sums its couplings to the others by the heat flux, and we gave that sum's delta function a Gaussian's standard deviation of 0.45 meV, which is four spacings of the lower half of the modes. The modes have Bose–Einstein statistics, and the structure is frozen at every temperature. Anharmonicity, the long free paths of sound waves, any electrons' heat and a film's interfaces are left out.", "known_error": "It usually reads low, and it failed its check on changes. For about 35 chalcogenide glasses and films at room temperature, it gave a median of about 0.75 of the measured value, and 0.6 to 1.15 for eight in ten. Most bulk selenides read about 0.7, as did Ge₂Sb₂Te₅, the best-measured film, while one laboratory's films and two Te-rich glasses mostly read high. It followed the changes among bulk Ge–Ga–Se glasses, but among like tellurides it did worse than assuming none. Other temperatures are unchecked, and many such glasses soften or crystallise below 600 K.", "at_300_k_w_per_m_k": 0.165, "along_x_y_and_z_at_300_k_w_per_m_k": [0.166, 0.168, 0.161], "by_temperature_w_per_m_k": {"100 K": 0.138, "150 K": 0.152, "200 K": 0.159, "250 K": 0.163, "300 K": 0.165, "400 K": 0.168, "500 K": 0.169, "600 K": 0.17}}, "dielectric_response": {"method": "Perturbation theory in r²SCAN+rVV10 by our DFT code, on one shifted k-point, with the ions' part from the harmonic modes at Γ. One soft mode can dominate that part in a cell.", "known_error": "These weren't checked against measurements, and defect levels in a quenched cell's gap can inflate them. In 99 chalcogenide cells the electronic constant was a median 6% above that of a method in VASP, and the static one 9%.", "electronic_dielectric_constant": 7.13, "static_dielectric_constant": 14.8, "mean_born_charges_e": {"Ge": 2.84, "S": -1.81, "Sb": 2.92, "Se": -1.76}}, "run_times": ["r²SCAN+rVV10 relaxation, perturbation theory with a field and Allen–Feldman sums in our DFT code (102 atoms): 760 s on 16 vCPUs (AMD EPYC)."]}